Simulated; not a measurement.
{"material": "amorphous SiO₂/largely crystalline HfO₂ with an oxide layer of 75% Ti and 25% Yb", "family": "dipole layers between amorphous silica and largely crystalline hafnia", "design": {"dopant": "Ti", "codopant": "Yb", "share": 25}, "added_cations_1e14_per_cm2": {"Ti": 5.44, "Yb": 1.81}, "method": "Learned potentials made this structure. NEP89 quenched the two films, and PET-MAD relaxed them, and then, with every mass set to 25 u, melted the middle of the stack at 5000 K, held it at 3200 K for 4.5 ps, cooled it to 1400 K in 9 ps and then to 100 K, and relaxed it. r²SCAN in VASP at 420 eV (PAW, Γ point, dipole correction) then relaxed it for up to 12 steps, towards 0.12 eV/Å. Atoms tagged 0 stayed where the potentials put them, and those tagged 2 moved as one body. A threshold shift is the vacuum step of a blank, which is the same stack with a layer of HfO₂, less this stack's. The learned potential is poor for open 4f shells, so it melted Lu in place of Yb, and only the DFT relaxation tells the two apart. There Yb is trivalent, with its 4f electrons held in the core, so their levels are left out of the gap. Our DFT code has no PAW file of Eu, Gd or Yb with 4f in the core, so VASP calculated these cells. The undoped ones are our DFT code's.", "check_against_measurements": "This method missed its check: for six elements, differences between mean shifts were 0.32 V off, where 0.25 was allowed and predicting no change gives 0.44. That supports a large change's direction, and not its size. The other quantities are unchecked. Measured with Ti alone, in other stacks: about +0.25 V for 1 nm of its oxide (Maeng et al., Applied Physics Letters 96, 082905, 2010). No measured shift was compared for Yb.", "limits": "There is no silicon channel, gate metal or fixed charge, and the layer was put at the interface by hand. The potentials have no explicit long-range electrostatics. PET-MAD's energies favour large dipoles more than r²SCAN's do, so it probably exaggerates differences between layers. The slab's free faces can set its gap. The melt's height is fixed by an assumed volume for each oxide, which the added thickness mostly repeats.", "note": "This is one small glass. Its step scatters from glass to glass by 0.6 to 1.2 V, depending on the layer, so only the mean of many is a prediction. A state's shares are of its weight inside VASP's PAW spheres, and another division would give other shares.", "zero_of_the_shifts": "The blank only adds HfO₂ to HfO₂, which should shift nothing, yet its vacuum step lies 0.26 ± 0.05 V from that of the stack with no layer, for an unknown cause. So the zero of these shifts is unsure by about that much, and those from the blank were mostly more negative than the measured ones. This layer's mean shift is negative from the blank and positive from the stack with no layer, so the calculation doesn't show which way it moves a threshold.", "threshold_shift_of_all_cells_V": {"mean": -0.087, "standard_error": 0.07, "cells": 126, "mean_from_the_stack_with_no_layer": 0.182}, "r2SCAN": {"vacuum_step_hafnia_less_silica_eV": -1.44, "slab_gap_eV": 3.171, "highest_filled_state_shares": {"O": 0.9, "Si": 0.0, "Hf": 0.06, "Ti": 0.03, "Yb": 0.0}, "lowest_empty_state_shares": {"O": 0.07, "Si": 0.0, "Hf": 0.03, "Ti": 0.9, "Yb": 0.0}, "threshold_shift_V": -0.237, "largest_force_left_eV_per_angstrom": 0.357, "dopants": {"Ti": {"effective_coordination_number": 4.31, "oxygen_bond_angstrom": 1.871, "share_of_its_oxygens_on_Si": 0.2, "share_of_its_oxygens_on_Hf": 0.6}, "Yb": {"effective_coordination_number": 5.34, "oxygen_bond_angstrom": 2.22, "share_of_its_oxygens_on_Si": 0.56, "share_of_its_oxygens_on_Hf": 0.33}}, "Si_O_Si_bridges": 44, "oxygens_on_one_Si": 8, "O_O_bonds": 0}, "structure_from_the_learned_potentials": {"cell_angstrom": [10.5, 10.5, 29.0], "elements": "O O O O Si O O Si Si Si O O Si O O O O Si Si O O O O O Si Si O Si O O O O O Si Si Si O Si Si Si Si O O O O O O Si O O O O O O O O O O Si Si Si O O Si O O Si O O O Si O O O Hf O O Hf O O O Hf O O Hf O Hf Hf O O O O Hf Hf Hf O O O Hf Hf O O O O O O O Hf Hf Hf Hf O O Hf Hf O O O O Hf O O Hf Hf O Hf O Hf O O O Hf O O O O O O Hf O O O O O O Ti O Ti O O Ti Yb O O O O Ti O O O O Ti Yb Ti O O O", "tags": "01001011111001110110111010011010100000000111001001101010000100000110111021211212122221222112111221122222221111111222111112112112121212122222121111111111111111111111111", "positions_angstrom": [[6.782, 2.084, 7.464], [10.16, 7.402, 10.025], [2.41, 1.189, 8.261], [6.141, 0.869, 5.224], [1.206, 6.009, 12.124], [6.708, 7.78, 6.492], [5.314, 7.413, 12.114], [10.499, 1.066, 11.468], [10.204, 5.746, 9.677], [6.558, 8.485, 11.973], [2.683, 3.05, 12.229], [4.824, 8.987, 5.345], [7.979, 6.825, 6.911], [5.081, 2.086, 11.968], [4.617, 6.11, 9.956], [0.775, 5.183, 10.759], [10.348, 5.186, 8.146], [2.484, 0.344, 9.661], [8.51, 7.297, 9.821], [9.706, 1.882, 7.866], [1.422, 0.864, 10.75], [3.6, 8.47, 15.041], [8.582, 5.649, 10.066], [5.014, 4.557, 7.661], [5.291, 0.741, 11.056], [10.426, 5.354, 6.53], [1.465, 5.712, 6.079], [1.296, 3.198, 13.025], [2.181, 9.313, 9.258], [2.702, 5.34, 8.356], [0.049, 2.569, 12.169], [10.083, 3.88, 5.974], [1.228, 2.376, 14.433], [9.359, 0.531, 8.701], [7.016, 2.098, 5.851], [4.957, 0.007, 5.952], [5.346, 5.989, 5.402], [6.513, 0.741, 8.321], [1.21, 9.049, 7.984], [5.143, 7.518, 6.012], [9.977, 2.309, 6.32], [7.371, 8.128, 10.566], [10.2, 0.153, 12.766], [1.146, 4.816, 13.357], [9.336, 6.486, 6.035], [7.905, 10.429, 8.34], [3.881, 0.361, 10.409], [2.366, 6.455, 7.229], [0.948, 1.643, 5.985], [5.869, 9.976, 11.853], [6.225, 1.175, 9.828], [7.331, 5.355, 7.1], [7.517, 4.584, 18.945], [8.602, 1.874, 5.511], [4.006, 3.591, 9.971], [1.222, 7.476, 7.775], [6.362, 3.542, 5.451], [3.753, 7.246, 6.875], [2.174, 0.802, 6.665], [4.349, 6.249, 11.573], [5.979, 4.816, 6.381], [10.334, 9.829, 8.26], [5.356, 10.391, 7.55], [4.13, 4.898, 8.977], [1.809, 9.721, 6.637], [2.759, 6.491, 11.922], [4.139, 3.372, 11.596], [3.577, 0.885, 5.845], [9.408, 0.897, 10.283], [4.708, 4.769, 12.203], [2.117, 8.517, 15.719], [8.545, 7.534, 8.23], [7.691, 5.626, 21.949], [9.874, 4.267, 19.904], [2.439, 6.745, 22.246], [2.557, 6.849, 20.019], [2.201, 7.07, 16.56], [9.441, 1.494, 22.247], [2.484, 9.328, 19.816], [7.689, 8.152, 21.757], [9.248, 5.2, 16.795], [4.189, 4.162, 23.346], [4.181, 2.905, 21.763], [5.939, 8.118, 23.709], [2.439, 1.496, 22.247], [3.598, 2.825, 15.842], [5.941, 6.744, 22.241], [4.188, 9.411, 23.344], [2.442, 5.311, 23.776], [9.27, 3.198, 14.856], [4.045, 1.489, 18.203], [0.686, 8.152, 21.76], [7.494, 8.435, 19.66], [2.499, 0.126, 18.289], [3.98, 2.897, 19.593], [5.942, 5.31, 23.77], [0.687, 2.902, 21.765], [7.924, 7.296, 18.009], [5.842, 0.428, 18.066], [5.94, 1.494, 22.246], [9.44, 2.866, 23.718], [2.437, 8.118, 23.715], [5.939, 0.058, 23.772], [2.44, 0.06, 23.774], [4.189, 0.379, 21.954], [7.689, 2.902, 21.762], [4.33, 4.253, 18.063], [9.177, 5.709, 18.759], [7.776, 2.779, 19.567], [0.556, 2.751, 19.559], [4.293, 8.236, 19.588], [6.181, 7.673, 15.883], [5.885, 9.639, 19.752], [0.689, 9.407, 23.344], [7.69, 9.406, 23.343], [9.44, 0.057, 23.774], [7.901, 10.138, 18.273], [4.244, 6.901, 18.02], [6.015, 7.129, 20.122], [9.553, 0.45, 17.406], [9.361, 7.339, 20.13], [7.69, 0.377, 21.956], [2.553, 5.69, 18.187], [8.052, 3.425, 16.455], [9.439, 8.115, 23.712], [0.809, 8.12, 19.663], [2.21, 4.065, 19.417], [7.691, 4.16, 23.342], [5.897, 1.948, 20.111], [9.438, 5.309, 23.772], [8.107, 1.333, 15.957], [0.69, 4.159, 23.349], [2.348, 1.614, 20.089], [5.938, 2.87, 23.714], [9.962, 0.012, 15.466], [0.69, 0.376, 21.954], [0.692, 5.624, 21.956], [2.438, 2.869, 23.719], [9.441, 6.743, 22.242], [4.181, 8.154, 21.76], [9.31, 2.49, 17.93], [4.188, 5.628, 21.955], [9.455, 1.576, 20.181], [4.248, 5.545, 15.57], [7.8, 1.02, 13.528], [6.574, 1.202, 14.915], [4.219, 9.5, 17.946], [9.385, 1.417, 14.312], [6.188, 2.938, 15.224], [1.535, 4.496, 16.614], [4.449, 7.296, 16.151], [0.355, 6.039, 15.347], [5.767, 0.136, 16.076], [0.604, 6.513, 18.43], [0.213, 9.725, 18.587], [1.217, 1.749, 17.623], [7.641, 6.683, 16.261], [8.98, 7.135, 15.153], [0.147, 7.024, 12.71], [6.724, 2.33, 17.808], [6.727, 5.032, 16.316], [1.881, 2.795, 16.132], [9.638, 8.681, 13.652], [4.977, 4.088, 16.297], [0.87, 8.132, 14.823], [1.95, 9.87, 16.544], [7.619, 8.478, 13.131]]}, "structure_after_r2SCAN": {"cell_angstrom": [10.5, 10.5, 29.0], "elements": "O O O O Si O O Si Si Si O O Si O O O O Si Si O O O O O Si Si O Si O O O O O Si Si Si O Si Si Si Si O O O O O O Si O O O O O O O O O O Si Si Si O O Si O O Si O O O Si O O O Hf O O Hf O O O Hf O O Hf O Hf Hf O O O O Hf Hf Hf O O O Hf Hf O O O O O O O Hf Hf Hf Hf O O Hf Hf O O O O Hf O O Hf Hf O Hf O Hf O O O Hf O O O O O O Hf O O O O O O Ti O Ti O O Ti Yb O O O O Ti O O O O Ti Yb Ti O O O", "tags": "01001011111001110110111010011010100000000111001001101010000100000110111021211212122221222112111221122222221111111222111112112112121212122222121111111111111111111111111", "positions_angstrom": [[6.782, 2.084, 7.464], [10.193, 7.395, 10.012], [2.41, 1.189, 8.261], [6.141, 0.869, 5.224], [1.302, 5.986, 12.08], [6.708, 7.78, 6.492], [5.434, 7.381, 12.122], [10.57, 1.05, 11.424], [10.228, 5.737, 9.678], [6.655, 8.489, 12.001], [2.748, 3.028, 12.169], [4.824, 8.987, 5.345], [7.979, 6.825, 6.911], [5.136, 2.068, 11.958], [4.66, 6.107, 9.94], [0.827, 5.165, 10.727], [10.348, 5.186, 8.146], [2.538, 0.337, 9.65], [8.542, 7.296, 9.821], [9.706, 1.882, 7.866], [1.485, 0.924, 10.7], [3.829, 8.402, 14.854], [8.606, 5.649, 10.075], [5.014, 4.557, 7.661], [5.333, 0.708, 11.069], [10.426, 5.354, 6.53], [1.465, 5.712, 6.079], [1.38, 3.164, 12.979], [2.194, 9.311, 9.252], [2.702, 5.34, 8.356], [0.091, 2.54, 12.176], [10.083, 3.88, 5.974], [1.377, 2.319, 14.372], [9.359, 0.531, 8.701], [7.016, 2.098, 5.851], [4.957, 0.007, 5.952], [5.346, 5.989, 5.402], [6.513, 0.741, 8.321], [1.21, 9.049, 7.984], [5.143, 7.518, 6.012], [9.977, 2.309, 6.32], [7.434, 8.157, 10.574], [10.387, 0.085, 12.696], [1.242, 4.781, 13.306], [9.336, 6.486, 6.035], [7.905, 10.429, 8.34], [3.929, 0.306, 10.413], [2.366, 6.455, 7.229], [0.948, 1.643, 5.985], [5.926, 9.967, 11.894], [6.241, 1.16, 9.83], [7.331, 5.355, 7.1], [7.888, 4.372, 18.571], [8.602, 1.874, 5.511], [4.046, 3.582, 9.954], [1.222, 7.476, 7.775], [6.362, 3.542, 5.451], [3.753, 7.246, 6.875], [2.174, 0.802, 6.665], [4.449, 6.237, 11.568], [5.979, 4.816, 6.381], [10.334, 9.829, 8.26], [5.356, 10.391, 7.55], [4.13, 4.898, 8.977], [1.809, 9.721, 6.637], [2.852, 6.464, 11.9], [4.214, 3.36, 11.571], [3.577, 0.885, 5.845], [9.435, 0.892, 10.284], [4.798, 4.749, 12.184], [2.389, 8.573, 15.605], [8.545, 7.534, 8.23], [8.051, 5.558, 21.774], [10.144, 4.137, 19.741], [2.799, 6.677, 22.071], [2.857, 6.762, 19.873], [2.582, 7.351, 16.746], [9.801, 1.425, 22.072], [2.833, 9.222, 19.601], [8.049, 8.084, 21.582], [9.529, 5.133, 16.65], [4.549, 4.093, 23.171], [4.541, 2.836, 21.588], [6.299, 8.049, 23.534], [2.799, 1.428, 22.072], [3.851, 2.803, 15.626], [6.301, 6.675, 22.066], [4.548, 9.342, 23.169], [2.802, 5.243, 23.601], [9.468, 3.195, 14.764], [4.414, 1.292, 18.072], [1.046, 8.083, 21.585], [7.827, 8.359, 19.517], [2.822, 0.013, 18.079], [4.344, 2.743, 19.429], [6.302, 5.241, 23.594], [1.047, 2.834, 21.59], [8.228, 7.177, 17.921], [6.177, 0.261, 17.808], [6.3, 1.426, 22.071], [9.8, 2.798, 23.542], [2.797, 8.05, 23.54], [6.299, -0.01, 23.597], [2.8, -0.008, 23.598], [4.549, 0.311, 21.779], [8.049, 2.833, 21.587], [4.649, 4.08, 17.897], [9.501, 5.615, 18.606], [8.144, 2.639, 19.405], [0.922, 2.682, 19.421], [4.618, 8.111, 19.414], [6.446, 7.704, 15.872], [6.177, 9.518, 19.493], [1.049, 9.339, 23.17], [8.05, 9.338, 23.168], [9.8, -0.012, 23.599], [8.252, 10.01, 18.116], [4.638, 6.67, 18.01], [6.374, 7.049, 19.991], [9.866, 0.358, 17.252], [9.717, 7.254, 19.968], [8.05, 0.309, 21.78], [2.886, 5.591, 18.045], [8.281, 3.366, 16.386], [9.799, 8.047, 23.537], [1.161, 8.006, 19.47], [2.56, 3.97, 19.255], [8.051, 4.092, 23.167], [6.242, 1.893, 19.992], [9.799, 5.241, 23.596], [8.359, 1.279, 15.798], [1.05, 4.09, 23.174], [2.71, 1.527, 19.937], [6.298, 2.801, 23.539], [10.173, -0.104, 15.336], [1.05, 0.307, 21.779], [1.052, 5.556, 21.781], [2.798, 2.8, 23.544], [9.802, 6.675, 22.068], [4.541, 8.086, 21.585], [9.633, 2.362, 17.748], [4.549, 5.56, 21.78], [9.829, 1.46, 20.012], [4.424, 5.637, 15.578], [8.038, 1.102, 13.341], [6.822, 1.176, 14.739], [4.501, 9.245, 17.641], [9.612, 1.413, 14.216], [6.433, 2.898, 15.13], [1.854, 4.517, 16.445], [4.682, 7.419, 16.176], [0.519, 5.962, 15.255], [6.052, 0.02, 15.863], [0.906, 6.346, 18.29], [0.612, 9.619, 18.345], [1.583, 1.728, 17.54], [7.857, 6.628, 16.165], [9.192, 7.098, 15.057], [0.256, 6.999, 12.681], [7.068, 2.11, 17.693], [6.966, 4.983, 16.136], [2.149, 2.764, 16.021], [9.828, 8.673, 13.657], [5.199, 4.096, 16.111], [1.105, 8.023, 14.831], [2.293, 10.06, 16.224], [7.764, 8.507, 13.125]]}, "run_times": ["melt and quench of 2 cells with the learned potential PET-MAD, 64 runs (167 atoms): 2,597 to 5,814 s each on 4 vCPUs (AMD EPYC, Intel Xeon).", "r²SCAN relaxation in VASP, 128 runs (167 atoms): 1,083 to 16,173 s each on 16 vCPUs (AMD EPYC, Intel Xeon).", "HSE06 single point in VASP, 4 runs (167 atoms): 1,856 to 2,210 s each on 16 vCPUs (AMD EPYC, Intel Xeon)."]}